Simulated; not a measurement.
{"formula": "MoTe2", "space_group": "P-6m2", "property": "point defect", "of": {"defect": "Sb on Te's site", "site": ["Te", "2h", "1/3", "2/3", 0.0815]}, "method": {"name": "r²SCAN+rVV10 supercell at one k-point, searched from several starting structures in PBEsol, corrected for its size, and set against HSE06's band edges", "program": "VASP 6.6.1, with our DFT code for the band edges and the permittivity, and pydefect 0.10.1 for the correction", "known_error": "Twenty-four acceptors' levels were 0.26 eV from measured ones on average, and mostly too deep; formation energies were 0.5 eV off for Schottky and Frenkel pairs, nearly all in halides, and a like calculation of neutral oxygen vacancies was 0.8 eV off."}, "notes": ["Charges from +1 to −1 were calculated, in a supercell of 81 atoms whose images lie 10.6 Å apart. There, at one mean-value k-point, away from Γ, VASP relaxed nine defect structures with PBEsol, and then, with r²SCAN+rVV10, the best at each charge that the defect held. A relaxation stops, often at its first step in the second functional, once it is predicted to gain under 4 meV more in the first or 8 meV in the second, and that gain is counted. One that runs out of steps may have up to 50 meV left. The size correction (after Kumagai and Oba) uses a static permittivity of 7.2 to 19.6 by axis. Of three sites it is on the one that is lowest at a charge of −1, by 0.07 and 0.13 eV in PBEsol. Its other charges were started only there, and on another site its levels may differ.", "Only the nearest neighbours are listed, so longer bonds may be left out.", "The remaining notes are on the crystal's structure and ground state.", "Without spin–orbit coupling, a narrow gap in r²SCAN+rVV10 of a compound of Sb, Te, Hg or Tl can be too wide as well as too narrow."], "caution": "Some of these results are doubtful; see the notes after them.", "structure": {"cell": {"a": 3.54, "c": 22.015}, "sites": [["Mo", "1a", 0, 0, 0], ["Mo", "2h", "1/3", "2/3", 0.3222], ["Te", "2g", 0, 0, 0.2406], ["Te", "2g", 0, 0, 0.4037], ["Te", "2h", "1/3", "2/3", 0.0815]], "relaxed_in": "r²SCAN+rVV10", "starting_structure": "a calculated one from the Alexandria database"}, "values": {"host_band_gap_eV": 1.28, "stable_charges": [0, -1], "further_charges_may_be_stable": true, "transition_levels": [{"charges": "0/-1", "above_valence_band_eV": 0.13, "below_conduction_band_eV": 1.14}], "formation_energy_with_fermi_level_at_valence_band_top_eV": {"0": 1.16, "-1": 1.29}, "formation_energy_with_fermi_level_in_mid_gap_eV": 0.65, "growth_for_these_energies": {"favours_the_defect": "most", "chemical_potentials_from_elements_at_0_K_eV": {"Sb": 0.0, "Te": -0.31}, "in_equilibrium_with": ["elemental Sb", "solid Mo₃Te₄ from the Materials Project"]}, "unpaired_electrons": {"0": 1, "-1": 0}}, "ground_state": {"method": "r²SCAN+rVV10", "program": "our DFT code", "energy_above_hull_meV_per_atom": 11, "magnetic_order": "none"}, "notes_on_the_results": {"notes": ["Aligned by the mean electrostatic potential, HSE06's valence-band top lies 0.21 eV below r²SCAN+rVV10's, and its conduction-band bottom 0.13 eV above r²SCAN+rVV10's, whose gap is 0.94 eV with the supercell's settings. These values leave out spin–orbit coupling, which narrows the ground state's gap by 0.02 eV. Unless it is said below, a deep level stays put while those edges move, so its depth changes by that edge's shift.", "At a charge of 0 the hole has a wide orbital made of the band's own states, so that hole's energy is counted from the valence-band top, and moves with it from r²SCAN to HSE06.", "At a charge of −1, it has 3 Mo at 2.77 Å, where Te had 3 Mo at 2.72 Å. At a charge of 0, with one unpaired electron and 49% of the atoms' spin on five Mo and one Sb, it has 3 Mo at 2.72 Å, where Te had 3 Mo at 2.72 Å.", "These further numbers aren't settled. A state at a charge of +1 isn't counted, since a carrier is too loosely held for this method to be trusted on its energy. If it is counted, then by r²SCAN+rVV10's own states, at +1, 0 and −1, (+1/0) lies 0.09 eV above the valence-band top. A carrier in a wide orbital is counted from its band edge there, and moves with it from r²SCAN to HSE06. The energy of so spread a hole depends on the cell. At its one k-point, the perfect crystal's highest filled level lies 0.13 eV below the valence-band top.", "The remaining notes are on the crystal's structure and ground state.", "The crystal lies 11 meV per atom above another structure of this formula, a measured one (COD 9009147) in space group P6_3/mmc."]}, "run_times": {"this_property": ["Our DFT code, r²SCAN single point, 2 runs (9 atoms): 6 s (49 k-points) and 12 s (242 k-points) on 4 vCPUs (AMD EPYC).", "Our DFT code, r²SCAN single point with band energies, 3 runs (9 atoms): from 11 s (128 k-points, bands at 4 k-points) to 22 s (162 k-points, bands at 75 k-points) on 4 vCPUs (AMD EPYC), summing to 47 s.", "Our DFT code, HSE06 single point with band energies (9 atoms, 128 k-points, bands at 3 k-points): 1.9 min on 16 vCPUs (AMD EPYC).", "Our DFT code, HSE06 single point (9 atoms, 128 k-points): 57 s on 16 vCPUs (AMD EPYC).", "Our DFT code, r²SCAN DFPT Γ-point phonons, permittivity and Born charges with their ground state (9 atoms, 162 k-points, further k-points of its own for the field's response): 67 s on 16 vCPUs (AMD EPYC).", "pydefect, finite-size charge corrections, 8 runs: 3 to 4 s each on 4 vCPUs, summing to 25 s.", "Its runs, timed or not, include those on the perfect crystal, and any on an element, but not those behind its hull of competing phases."]}}